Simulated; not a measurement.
{"formula": "MnRhAsO", "space_group": "P4/nmm", "property": "band gap", "method": {"name": "HSE06, without phonons or spin–orbit coupling", "program": "dft", "known_error": "In our tests HSE06 left no gap in two magnets that are measured to have one of about 1 eV or more."}, "notes": ["The calculation keeps the crystal's symmetry, so it could miss a gap that needs orbitals or charges to order, or atoms to pair.", "The remaining notes are on the crystal's structure and ground state.", "r²SCAN+rVV10 can give a metal moments that are too large, or that the real one lacks, and can choose the wrong order."], "caution": "The crystal's structure or ground state is in some doubt; see the notes after the results.", "structure": {"origin_choice": 2, "cell": {"a": 3.946, "c": 8.81}, "sites": [["Mn", "2c", 0.25, 0.25, 0.5467], ["Rh", "2a", 0.75, 0.25, 0], ["As", "2c", 0.25, 0.25, 0.844], ["O", "2b", 0.75, 0.25, 0.5]], "relaxed_in": "r²SCAN+rVV10", "starting_structure": "a calculated one from the Open Quantum Materials Database"}, "values": {"band_gap_eV": 0.0}, "ground_state": {"method": "r²SCAN+rVV10", "program": "dft", "energy_above_hull_meV_per_atom": 125, "band_gap_eV": 0.0, "magnetic_order": "antiferromagnetic"}, "notes_on_the_results": {"notes": ["The remaining notes are on the crystal's structure and ground state.", "The crystal's relaxation moved far from the starting structure.", "The crystal's strongest bonds, judged by their lengths, formed layers before its relaxation, and now form a three-dimensional network."]}, "run_times": {"this_property": ["HSE06 single point with band energies, 2 runs (8 atoms, 147 k-points, bands at 5 k-points, spin-polarised): 73 to 82 s each on 16 vCPUs (Intel Xeon).", "PBEsol+U single point, 2 runs (8 atoms, 16 k-points, spin-polarised): 8 s each on 4 vCPUs (Intel Xeon).", "PBEsol+U search for the lowest filling of the orbitals (8 atoms, 16 k-points, spin-polarised, light settings): 8 s on 4 vCPUs (Intel Xeon).", "Together these used 43 vCPU-minutes."]}}